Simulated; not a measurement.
{"film": "amorphous In–Ga–Zn oxide (In:Ga:Zn = 2:1:1)", "defect": "one added H", "method": "Plane-wave PAW DFT in VASP 6.6.1, with the potentials In_d, Ga_d_GW, Zn, O and H, at 450 eV, in a periodic amorphous cell of about 72 metal atoms, made self-consistent at the one k-point (¼, ¼, ¼). Each run begins with a rough one in PBEsol, which in a charged cell gives a BRMIX warning, as it starts from neutral atoms. Every run is a single point at a structure that r²SCAN relaxed in our DFT code, in a cell that a learned potential had quenched. A defect's structure is a minimum from a search about one site. It needn't be the lowest there, nor its charge the stable one. The cell has one defect for about 100 O, and a uniform background cancels any charge. Its O are matched to the perfect film's by the least movement, which also names any vacant site, and a distance from the defect is from the nearest of that site and its H. The O K edge is the absorption of X-rays by one O's 1s electron, in the dipole approximation, as the mean of three polarisations. The cell is made self-consistent, without spin, with a whole 1s electron or half of one taken from that O and from the cell, in the meta-GGA r²SCAN or LAK. With that density held, the empty levels are found at four special k-points. A line's energy is its level, plus the cost in total energy of the whole hole in the same functional, plus one constant for each method, which puts crystalline ZnO's highest peak at 537.6 eV, the median of seven published spectra, which span 1.1 eV. Lines are Gaussians, 1 eV wide at half height, and there are no vibrations or excitations of a second electron. Everything is for 528 to 548 eV. The edge is where the cross-section first reaches 0.25 Mb, the mean energy is weighted by it, and a peak is a maximum that stands out by 3% of the highest. An initial-state shift is the depth of r²SCAN's 1s level with no hole, less the mean in the perfect cell. For that, the levels of the half of the atoms that lie furthest from the defect are aligned with the perfect cell's. The O is the hydroxyl's, or at a vacancy the one within 4 Å whose level the vacancy changes most, up or down. It's compared with the O at the same site of the perfect film. A film's spectrum would be the mean over all its O. The initial-state shifts aren't corrected for the charged defect's periodic images or background. In, Ga and Zn count as bonded to O within 2.65, 2.35 and 2.5 Å, and to H within 2.45, 2.2 and 2.25, and H to O within 1.3.", "film's_making": "The film is modelled by 8 cubic, periodic and stoichiometric cells of 171 atoms, with no surface and no hydrogen of their own. A learned potential cooled each from a melt, at 10 K/ps from 1,900 to 700 K, at no pressure. r²SCAN relaxed the cells to zero pressure, though a cube keeps a shear stress of about 1 GPa, and aged them: it put a vacancy (neutral, and +2) or a proton at each O, or a hydride beside each metal atom, relaxed, undid that and relaxed again, and kept any form that was over 0.04 eV lower with no O–O or metal–metal bond. A wider search can still find lower ones. A sputtered or ALD film isn't made so, and its structure may differ.", "known_errors": "At three sites in r²SCAN with a whole hole, a 3×3×3 mesh in place of the four k-points changed the cross-section by 1% on average, and moved the edge and peaks by at most 0.1 eV, though a faint peak can come or go. No larger cell was tried, and no second code has repeated a spectrum.", "lab_check": "Six measured peaks of crystalline β-Ga₂O₃, In₂O₃ and Mg(OH)₂ were compared with our nearest ones. On the scale that we had fixed beforehand, from the highest peaks of ZnO and MgO, r²SCAN's with a whole hole were 1.0 eV off on average, or 30% of the peaks' spacing, which misses our bar of 15%. That matched different peaks of MgO, so after seeing the spectra we set the scale here on ZnO alone. On it the miss is 0.5 eV (15%) with a whole hole in either functional, which is no fresh test. Half a hole does as well on the oxides, but gives no separate first peak in the hydroxide. The heights weren't checked, and we found no measured spectrum of a film like these or of a defect.", "series": "O K edges: added H atoms in amorphous In–Ga–Zn oxide (In:Ga:Zn = 2:1:1)", "cell": {"name": "cell 1, site 74", "atoms_with_no_defect": "In36 Ga18 Zn18 O99", "side_Å": 13.07, "film's_density_g/cm³": 6.1}, "charge": "+1", "hydrogen_is": "a hydroxyl", "atoms_within_4_Å_of_the_defect_or_described_below,_by_their_numbers_in_this_cell,_xyz_in_Å": "H 171: 0.00 0.00 0.00; O 117: -0.52 -0.03 -0.83; O 118: 0.23 0.38 2.02; O 73: -0.02 -2.31 0.96; In 12: -1.42 -2.01 -0.85; In 14: -1.30 2.12 -1.26; Ga 47: 0.23 -0.04 -2.82; In 11: 1.56 -1.28 2.06; Ga 53: 0.81 2.10 2.17; O 166: 2.94 -1.02 0.46; O 98: 0.60 1.95 -2.44; O 74: -2.59 1.95 0.46; O 157: 2.20 2.33 0.95; O 101: 2.10 -0.50 -2.56; O 167: -2.86 -1.69 1.00; Zn 69: -3.38 0.25 0.86; O 115: -0.54 -1.88 -2.97; O 159: -1.81 0.79 -2.98; O 75: -0.04 3.59 -0.39; Zn 61: 3.53 0.90 0.38; Zn 64: -1.00 0.26 3.58; Zn 68: 2.96 -1.82 -1.40; In 22: 1.90 3.13 -1.04; O 121: 1.77 -3.28 -1.13", "O": "atom 117", "is": "a hydroxyl's O", "neighbours_(and_how_many_O_each_metal_has)": "Ga at 2.12 Å (6 O), In at 2.18 Å (6 O), In at 2.33 Å (6 O); H at 0.978 Å", "from_the_defect_Å": 0.98, "in_the_perfect_film": "Ga at 1.88 Å (5 O), In at 2.07 Å (6 O), In at 2.20 Å (6 O)", "moved_from_there_Å": 0.21, "initial-state_shift_in_r²SCAN_eV": 1.4, "of_which_the_change_from_the_perfect_film_eV": 1.67, "absorption_in_the_perfect_film": {"cross-section_in_Mb_at_every_0.5_eV_from_528_eV": {"r²SCAN, whole hole": "0.00 0.00 0.00 0.00 0.02 0.07 0.15 0.27 0.46 0.72 0.98 1.19 1.09 0.72 0.51 0.50 0.58 0.59 0.52 0.47 0.45 0.51 0.57 0.59 0.58 0.56 0.59 0.59 0.53 0.54 0.57 0.49 0.39 0.35 0.36 0.37 0.37 0.36 0.33 0.34 0.37", "r²SCAN, half a hole": "0.00 0.00 0.00 0.02 0.05 0.11 0.18 0.28 0.42 0.64 0.93 1.17 1.24 1.01 0.69 0.67 0.72 0.67 0.61 0.54 0.55 0.60 0.64 0.68 0.67 0.70 0.72 0.66 0.67 0.73 0.68 0.55 0.46 0.44 0.44 0.44 0.43 0.40 0.38 0.40 0.43", "LAK, whole hole": "0.00 0.00 0.00 0.00 0.02 0.07 0.16 0.27 0.46 0.71 0.97 1.19 1.08 0.73 0.53 0.52 0.58 0.56 0.49 0.44 0.43 0.48 0.53 0.55 0.55 0.52 0.55 0.56 0.52 0.53 0.56 0.49 0.39 0.35 0.36 0.37 0.36 0.35 0.33 0.34 0.37"}, "peaks_in_eV_(and_Mb)": {"r²SCAN, whole hole": "533.6 (1.21), 536.2 (0.60), 541.2 (0.60), 542.9 (0.57)", "r²SCAN, half a hole": "533.9 (1.25), 536.0 (0.72), 540.8 (0.72), 542.5 (0.73)", "LAK, whole hole": "533.6 (1.20), 536.1 (0.59), 541.3 (0.57), 542.9 (0.56)"}, "edge_eV": {"r²SCAN, whole hole": 531.41, "r²SCAN, half a hole": 531.35, "LAK, whole hole": 531.41}, "mean_energy_eV": {"r²SCAN, whole hole": 538.51, "r²SCAN, half a hole": 538.66, "LAK, whole hole": 538.47}}, "absorption_with_the_defect": {"cross-section_in_Mb_at_every_0.5_eV_from_528_eV": {"r²SCAN, whole hole": "0.00 0.00 0.00 0.00 0.00 0.00 0.00 0.00 0.01 0.03 0.08 0.21 0.41 0.68 0.99 1.30 1.38 1.27 1.09 0.89 0.83 0.81 0.79 0.72 0.62 0.58 0.58 0.59 0.58 0.58 0.59 0.52 0.41 0.38 0.36 0.35 0.33 0.32 0.34 0.34 0.33", "r²SCAN, half a hole": "0.00 0.00 0.00 0.00 0.00 0.00 0.00 0.00 0.02 0.06 0.12 0.21 0.35 0.54 0.80 1.01 1.03 0.97 0.92 0.95 0.97 0.94 0.95 0.92 0.87 0.85 0.85 0.84 0.80 0.81 0.80 0.68 0.59 0.51 0.44 0.41 0.38 0.40 0.40 0.38 0.38", "LAK, whole hole": "0.00 0.00 0.00 0.00 0.00 0.00 0.00 0.00 0.00 0.02 0.07 0.19 0.38 0.67 1.03 1.40 1.48 1.29 1.07 0.85 0.79 0.78 0.75 0.69 0.58 0.53 0.53 0.54 0.54 0.53 0.56 0.53 0.44 0.39 0.38 0.37 0.35 0.32 0.33 0.33 0.32"}, "peaks_in_eV_(and_Mb)": {"r²SCAN, whole hole": "535.8 (1.39)", "r²SCAN, half a hole": "535.8 (1.04), 537.8 (0.97)", "LAK, whole hole": "535.8 (1.50)"}, "edge_eV": {"r²SCAN, whole hole": 533.62, "r²SCAN, half a hole": 533.65, "LAK, whole hole": 533.69}, "mean_energy_eV": {"r²SCAN, whole hole": 539.31, "r²SCAN, half a hole": 539.92, "LAK, whole hole": 539.28}}, "change_from_the_perfect_film_eV": {"edge": {"r²SCAN, whole hole": 2.21, "r²SCAN, half a hole": 2.3, "LAK, whole hole": 2.28}, "mean energy": {"r²SCAN, whole hole": 0.8, "r²SCAN, half a hole": 1.26, "LAK, whole hole": 0.81}}, "run_times": ["r²SCAN ground state, with core levels and field gradients, in VASP, 2 runs (171 to 172 atoms): 657 to 667 s each on 16 vCPUs (AMD EPYC).", "r²SCAN single point with a core hole, and its absorption at that density, in VASP, 2 runs (171 to 172 atoms): 2,278 to 3,060 s each on 16 vCPUs (AMD EPYC).", "r²SCAN single point with half a core hole, and its absorption at that density, in VASP, 2 runs (171 to 172 atoms): 2,452 to 2,588 s each on 16 vCPUs (AMD EPYC, Intel Xeon).", "LAK single point with a core hole, and its absorption at that density, in VASP, 2 runs (171 to 172 atoms): 1,960 to 2,582 s each on 16 vCPUs (AMD EPYC, Intel Xeon).", "LAK ground state, with core levels and field gradients, in VASP, 2 runs (171 to 172 atoms): 1,118 to 2,083 s each on 16 vCPUs (AMD EPYC, Intel Xeon)."]}